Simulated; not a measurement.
{"material": "ReO₃ on diamond(111)", "family": "contacts to diamond", "design": {"semiconductor": "diamond", "face": "(111)", "contact": "ReO3", "termination": null}, "name": "ReO₃ on diamond(111)", "semiconductor": "diamond", "semiconductor_face": "(111)", "contact": "ReO3", "contact_structure": "relaxed from COD 1010031", "contact_space_group": "Pm-3m", "spin": "none, so any magnetic order is left out", "terminating_element": null, "segregated_element": null, "method": "Periodic cells of alternating semiconductor and contact, each with two interfaces and its own orientation of the contact, which takes the strain. The learned potential PET-MAD chose each cell's endings and arrangement. Our DFT code then relaxed all but the semiconductor's middle in r²SCAN (PAW, 480 eV). A barrier joins r²SCAN's Fermi level to the bulk's HSE06 band edges through the electrostatic potential in that middle, with spin–orbit coupling in the valence edge. It and the interface energy are means of the cell's two interfaces. The interface energy is against the bulk semiconductor and the strained contact, whose strain energy is the learned potential's, at the chemical potentials given, which are in the middle of any range that is left free, and against the pure element for any added atoms. That with no reservoir has each cell at the potentials that favour it least, of those that the two crystals allow. A relaxation has settled once its forces are under 0.12 eV/Å and the next step promises under 0.03 eV, or once they are under 0.35 eV/Å and two steps have gained under 0.03 eV.", "check_against_measurements": {"summary": "This method failed its comparison with measurements on such contacts. Against published hole barriers of 38 contacts on bare or terminated diamond, it was 0.62 eV off (root mean square), and 0.31 eV too high on average. The difference between two contacts or terminations was 0.66 eV off, which ties with the 0.67 eV of predicting none. Compounds and interface energies are unchecked. That comparison came before terminated faces were made to keep their order, and a rerun of most of those cases was no better. The calculated gap is 5.30 eV, against a measured 5.47 (as quoted by Baumann and Nemanich, Journal of Applied Physics 83, 2072, 1998). So these values are this method's, and aren't known to be a real contact's.", "properties": {}}, "notes": ["every interface is clean and at 0 K; the search lets the outer 3 to 4 Å of each crystal mix, which for a reactive metal can take up most or all of the contact, as that may be only 11 Å thick", "the search is short and can miss the lowest arrangement, and the barriers have no image lowering or band bending", "the k-mesh is shifted to leave out the zone's centre, so states at a band's very edge aren't sampled; a negative barrier means that the Fermi level lies in the band, and its size is rough", "VASP supplied the band edges' small steps from the k-mesh to the true extrema, and the spin–orbit shift"], "electron_barrier_eV": 4.08, "hole_barrier_eV": 1.22, "hse06_band_gap_eV": 5.3, "interface_energy_J_per_m2": 1.86, "interface_energy_with_no_reservoir_J_per_m2": 4.01, "values_are": "means over the cells", "cells_without_a_result": 0, "barrier_standard_error_eV": 0.1, "barrier_standard_error_is": "from the 0.14 eV by which such a contact's cells usually scatter", "chemical_potentials_against_the_elements_eV": {"C": 0.0, "Re": -3.53, "O": -1.18}, "cells": [{"contact_face": "(111)", "contact_strains_percent": [-4.9, -4.9], "area_angstrom2": 22.0, "formula": "C80O20Re5", "electron_barrier_eV": 4.06, "hole_barrier_eV": 1.23, "interface_energy_J_per_m2": 1.86, "k_mesh": [6, 6, 1], "largest_force_eV_per_angstrom": 0.301, "relaxation_settled": true, "thickest_mixed_layer_angstrom": 0.0, "contact_atoms": 25, "contact_atoms_over_3.6_angstrom_from_the_semiconductors": 15, "structure_from_the_learned_potential": {"lattice_angstrom": [[5.035, 0.0, 0.0], [-2.518, 4.361, 0.0], [-1.253, -0.721, 33.068]], "species": ["O", "O", "O", "Re", "O", "O", "O", "O", "C", "C", "C", "C", "C", "C", "C", "C", "C", "C", "C", "C", "C", "C", "C", "C", "C", "C", "C", "C", "C", "C", "C", "C", "C", "C", "C", "C", "C", "C", "C", "C", "C", "C", "C", "C", "C", "C", "C", "C", "C", "C", "C", "C", "C", "C", "C", "C", "C", "C", "C", "C", "C", "C", "C", "C", "C", "C", "C", "C", "C", "C", "C", "C", "C", "C", "C", "C", "C", "C", "C", "C", "C", "C", "C", "C", "C", "C", "C", "C", "O", "O", "O", "O", "Re", "O", "O", "O", "Re", "O", "O", "O", "Re", "O", "O", "O", "Re"], "cartesian_positions_angstrom": [[-1.406, 3.381, -12.158], [1.11, 3.883, -12.162], [0.287, 1.449, -12.166], [5.033, -0.002, -11.062], [2.495, 2.899, -9.872], [1.264, 0.712, -9.871], [3.779, 0.745, -9.875], [0.003, 2.898, -9.815], [0.003, 2.902, -8.514], [2.507, 2.904, -8.477], [1.256, 0.713, -8.475], [3.781, 0.73, -8.478], [2.515, 1.448, -7.976], [1.262, 3.638, -7.955], [-1.266, 3.625, -7.957], [-0.001, 1.445, -7.953], [2.516, 1.454, -6.433], [1.258, 3.636, -6.426], [-0.004, 1.45, -6.424], [-1.264, 3.636, -6.428], [2.516, 0.001, -5.915], [3.772, 2.182, -5.914], [1.256, 2.179, -5.914], [-0.003, -0.002, -5.901], [-1.262, 2.182, -4.372], [2.522, 0.002, -4.374], [-0.001, -0.003, -4.367], [1.253, 2.176, -4.373], [1.26, 0.722, -3.852], [-0.003, 2.909, -3.856], [3.779, 0.729, -3.853], [2.51, 2.903, -3.854], [1.259, 0.727, -2.313], [0.0, 2.907, -2.313], [3.777, 0.727, -2.313], [2.518, 2.907, -2.313], [2.518, 1.454, -1.799], [1.259, 3.634, -1.799], [0.0, 1.454, -1.799], [-1.259, 3.634, -1.799], [2.518, 1.454, -0.257], [1.259, 3.634, -0.257], [0.0, 1.454, -0.257], [-1.259, 3.634, -0.257], [-1.259, 2.18, 0.257], [-2.518, 4.361, 0.257], [1.259, 2.18, 0.257], [0.0, 4.361, 0.257], [-1.259, 2.18, 1.799], [-2.518, 4.361, 1.799], [1.259, 2.18, 1.799], [0.0, 4.361, 1.799], [0.0, 2.907, 2.313], [1.259, 0.727, 2.313], [2.518, 2.907, 2.313], [3.777, 0.727, 2.313], [-0.002, 2.907, 3.852], [1.255, 0.728, 3.854], [2.517, 2.906, 3.855], [3.774, 0.73, 3.855], [2.512, 1.451, 4.361], [-0.001, 1.455, 4.361], [-1.26, 3.637, 4.363], [1.256, 3.634, 4.364], [2.522, 1.458, 5.9], [-0.0, 1.452, 5.9], [-1.258, 3.637, 5.903], [1.258, 3.631, 5.904], [2.516, 4.36, 6.416], [3.78, 2.183, 6.41], [1.26, 2.176, 6.418], [2.519, 0.004, 6.415], [3.781, 2.185, 7.943], [5.035, 0.004, 7.959], [0.0, 4.367, 7.959], [1.261, 2.183, 7.96], [3.777, 0.737, 8.47], [2.525, 2.909, 8.469], [1.258, 0.73, 8.475], [-0.001, 2.909, 8.467], [2.523, 2.914, 10.0], [3.771, 0.739, 10.001], [-0.008, 2.905, 9.996], [1.262, 0.729, 10.021], [2.516, 1.469, 10.524], [-1.251, 3.633, 10.524], [-0.006, 1.452, 10.518], [1.254, 3.637, 10.554], [1.254, 3.626, 11.855], [2.502, 1.471, 11.918], [-1.24, 3.645, 11.918], [-0.003, 1.444, 11.914], [-1.259, 2.186, 13.104], [0.145, 2.655, 14.204], [2.664, 3.168, 14.202], [3.484, 0.738, 14.206], [1.26, 3.64, 15.331], [4.858, 0.313, 16.439], [1.62, 2.184, 16.436], [2.338, -0.312, 16.442], [1.259, 0.732, 17.553], [2.698, 1.151, 18.665], [-1.623, 3.641, 18.67], [0.179, 1.777, 18.662], [3.778, 2.187, 19.777]]}, "structure_relaxed_in_r2scan": {"lattice_angstrom": [[5.035, 0.0, 0.0], [-2.518, 4.361, 0.0], [-1.228, -0.738, 33.089]], "species": ["O", "O", "O", "Re", "O", "O", "O", "O", "C", "C", "C", "C", "C", "C", "C", "C", "C", "C", "C", "C", "C", "C", "C", "C", "C", "C", "C", "C", "C", "C", "C", "C", "C", "C", "C", "C", "C", "C", "C", "C", "C", "C", "C", "C", "C", "C", "C", "C", "C", "C", "C", "C", "C", "C", "C", "C", "C", "C", "C", "C", "C", "C", "C", "C", "C", "C", "C", "C", "C", "C", "C", "C", "C", "C", "C", "C", "C", "C", "C", "C", "C", "C", "C", "C", "C", "C", "C", "C", "O", "O", "O", "O", "Re", "O", "O", "O", "Re", "O", "O", "O", "Re", "O", "O", "O", "Re"], "cartesian_positions_angstrom": [[-1.411, 3.379, -12.172], [1.114, 3.872, -12.164], [0.283, 1.436, -12.189], [5.03, 0.002, -11.088], [2.49, 2.901, -9.867], [1.264, 0.718, -9.868], [3.78, 0.739, -9.872], [-0.004, 2.91, -9.827], [0.002, 2.905, -8.535], [2.509, 2.907, -8.49], [1.265, 0.718, -8.488], [3.785, 0.73, -8.491], [2.522, 1.452, -7.983], [1.26, 3.638, -7.953], [-1.268, 3.634, -7.956], [0.004, 1.449, -7.956], [2.52, 1.452, -6.429], [1.261, 3.635, -6.416], [-0.002, 1.45, -6.42], [-1.266, 3.636, -6.42], [2.516, -0.0, -5.91], [3.775, 2.18, -5.905], [1.259, 2.175, -5.91], [-0.002, 0.002, -5.897], [-1.261, 2.182, -4.365], [2.514, -0.0, -4.369], [-0.001, 0.001, -4.367], [1.26, 2.178, -4.368], [1.255, 0.724, -3.851], [-0.0, 2.905, -3.855], [3.777, 0.728, -3.857], [2.516, 2.911, -3.854], [1.259, 0.727, -2.313], [0.0, 2.907, -2.313], [3.777, 0.727, -2.313], [2.518, 2.907, -2.313], [2.518, 1.454, -1.799], [1.259, 3.634, -1.799], [0.0, 1.454, -1.799], [-1.259, 3.634, -1.799], [2.518, 1.454, -0.257], [1.259, 3.634, -0.257], [0.0, 1.454, -0.257], [-1.259, 3.634, -0.257], [-1.259, 2.18, 0.257], [-2.518, 4.361, 0.257], [1.259, 2.18, 0.257], [0.0, 4.361, 0.257], [-1.259, 2.18, 1.799], [-2.518, 4.361, 1.799], [1.259, 2.18, 1.799], [0.0, 4.361, 1.799], [0.0, 2.907, 2.313], [1.259, 0.727, 2.313], [2.518, 2.907, 2.313], [3.777, 0.727, 2.313], [-0.001, 2.907, 3.852], [1.254, 0.724, 3.855], [2.515, 2.905, 3.855], [3.776, 0.723, 3.853], [2.517, 1.449, 4.364], [-0.004, 1.455, 4.367], [-1.26, 3.631, 4.368], [1.256, 3.632, 4.369], [2.521, 1.456, 5.906], [-0.0, 1.454, 5.911], [-1.259, 3.634, 5.912], [1.256, 3.633, 5.908], [2.513, 4.358, 6.42], [3.778, 2.181, 6.419], [1.261, 2.182, 6.422], [2.52, 0.001, 6.425], [3.78, 2.187, 7.948], [5.038, 0.005, 7.961], [-0.002, 4.364, 7.966], [1.261, 2.186, 7.963], [3.776, 0.736, 8.468], [2.525, 2.911, 8.474], [1.259, 0.733, 8.479], [-0.001, 2.908, 8.48], [2.522, 2.915, 10.006], [3.772, 0.736, 10.002], [-0.006, 2.907, 10.014], [1.254, 0.736, 10.033], [2.516, 1.47, 10.535], [-1.256, 3.64, 10.54], [-0.014, 1.454, 10.543], [1.256, 3.641, 10.591], [1.264, 3.629, 11.888], [2.516, 1.463, 11.914], [-1.229, 3.643, 11.917], [-0.003, 1.437, 11.924], [-1.253, 2.18, 13.136], [0.146, 2.672, 14.208], [2.672, 3.166, 14.219], [3.492, 0.741, 14.231], [1.268, 3.63, 15.355], [4.854, 0.297, 16.478], [1.624, 2.162, 16.437], [2.344, -0.327, 16.459], [1.273, 0.721, 17.567], [2.727, 1.147, 18.654], [-1.593, 3.643, 18.701], [0.206, 1.772, 18.675], [3.798, 2.172, 19.779]]}}, {"contact_face": "(111)", "contact_strains_percent": [-4.9, -4.9], "area_angstrom2": 22.0, "formula": "C88O20Re5", "electron_barrier_eV": 4.1, "hole_barrier_eV": 1.2, "interface_energy_J_per_m2": 1.87, "k_mesh": [6, 6, 1], "largest_force_eV_per_angstrom": 0.241, "relaxation_settled": true, "thickest_mixed_layer_angstrom": 0.0, "contact_atoms": 25, "contact_atoms_over_3.6_angstrom_from_the_semiconductors": 15, "structure_from_the_learned_potential": {"lattice_angstrom": [[5.035, 0.0, 0.0], [-2.518, 4.361, 0.0], [-0.009, -1.449, 35.117]], "species": ["Re", "O", "O", "O", "O", "C", "C", "C", "C", "C", "C", "C", "C", "C", "C", "C", "C", "C", "C", "C", "C", "C", "C", "C", "C", "C", "C", "C", "C", "C", "C", "C", "C", "C", "C", "C", "C", "C", "C", "C", "C", "C", "C", "C", "C", "C", "C", "C", "C", "C", "C", "C", "C", "C", "C", "C", "C", "C", "C", "C", "C", "C", "C", "C", "C", "C", "C", "C", "C", "C", "C", "C", "C", "C", "C", "C", "C", "C", "C", "C", "C", "C", "C", "C", "C", "C", "C", "C", "C", "C", "C", "C", "C", "O", "O", "O", "O", "Re", "O", "O", "O", "Re", "O", "O", "O", "Re", "O", "O", "O", "Re", "O", "O", "O"], "cartesian_positions_angstrom": [[1.262, 0.725, -13.103], [2.516, -0.032, -11.917], [1.278, 2.189, -11.918], [5.02, 0.008, -11.92], [-1.261, 2.172, -11.87], [3.78, 2.178, -10.566], [2.512, -0.006, -10.521], [1.262, 2.179, -10.522], [-0.003, 0.01, -10.524], [1.259, 0.727, -10.004], [3.771, 0.721, -9.997], [2.513, 2.912, -10.009], [0.006, 2.908, -10.0], [1.256, 0.723, -8.467], [3.776, 0.722, -8.465], [0.0, 2.906, -8.469], [2.517, 2.911, -8.477], [0.0, 1.453, -7.953], [-1.26, 3.631, -7.952], [2.516, 1.456, -7.96], [1.259, 3.629, -7.946], [-0.002, 1.452, -6.414], [-1.256, 3.634, -6.413], [2.517, 1.45, -6.42], [1.256, 3.635, -6.41], [3.774, 2.178, -5.904], [2.517, 4.358, -5.903], [2.518, -0.0, -5.897], [1.26, 2.18, -5.907], [-2.516, 4.362, -4.362], [-1.258, 2.181, -4.364], [-0.001, 4.361, -4.358], [1.259, 2.18, -4.367], [1.259, 0.73, -3.848], [0.001, 2.905, -3.852], [3.777, 0.729, -3.851], [2.518, 2.905, -3.853], [1.259, 0.727, -2.313], [0.0, 2.907, -2.313], [3.777, 0.727, -2.313], [2.518, 2.907, -2.313], [2.518, 1.454, -1.799], [1.259, 3.634, -1.799], [0.0, 1.454, -1.799], [-1.259, 3.634, -1.799], [2.518, 1.454, -0.257], [1.259, 3.634, -0.257], [0.0, 1.454, -0.257], [-1.259, 3.634, -0.257], [-1.259, 2.18, 0.257], [-2.518, 4.361, 0.257], [1.259, 2.18, 0.257], [0.0, 4.361, 0.257], [-1.259, 2.18, 1.799], [-2.518, 4.361, 1.799], [1.259, 2.18, 1.799], [0.0, 4.361, 1.799], [0.0, 2.907, 2.313], [1.259, 0.727, 2.313], [2.518, 2.907, 2.313], [3.777, 0.727, 2.313], [-0.002, 2.908, 3.852], [1.257, 0.73, 3.85], [2.516, 2.907, 3.852], [3.776, 0.727, 3.849], [2.518, 1.453, 4.364], [-1.261, 3.636, 4.366], [1.257, 3.636, 4.368], [-0.003, 1.453, 4.367], [2.516, 1.452, 5.904], [-1.263, 3.632, 5.907], [1.256, 3.633, 5.908], [-0.005, 1.452, 5.908], [1.256, 2.177, 6.413], [-0.004, 4.36, 6.422], [3.773, 2.179, 6.424], [2.516, 4.36, 6.424], [-0.001, 4.359, 7.961], [1.255, 2.179, 7.949], [3.775, 2.18, 7.963], [2.513, 4.361, 7.963], [3.773, 0.726, 8.48], [2.512, 2.906, 8.474], [1.258, 0.727, 8.474], [-0.001, 2.903, 8.478], [3.774, 0.727, 10.016], [2.511, 2.907, 10.008], [1.261, 0.734, 10.008], [-0.001, 2.902, 10.012], [0.0, 1.445, 10.531], [2.522, 1.461, 10.532], [1.25, 3.635, 10.53], [-1.262, 3.636, 10.573], [-1.255, 3.632, 11.873], [0.016, 1.442, 11.926], [2.517, 1.478, 11.928], [1.246, 3.622, 11.926], [3.774, 0.727, 13.115], [-0.976, 2.18, 14.206], [2.37, 4.111, 14.207], [2.371, 0.249, 14.205], [-1.262, 3.636, 15.339], [0.906, 0.729, 16.443], [0.174, 3.211, 16.443], [2.69, 2.605, 16.446], [1.254, 2.182, 17.563], [1.6, 3.637, 18.679], [2.336, 1.152, 18.682], [-0.181, 1.757, 18.677], [3.771, 0.73, 19.788], [-1.547, 2.183, 20.921], [2.653, 4.613, 20.923], [0.136, 4.118, 20.921]]}, "structure_relaxed_in_r2scan": {"lattice_angstrom": [[5.035, 0.0, 0.0], [-2.518, 4.361, 0.0], [-0.02, -1.437, 35.195]], "species": ["Re", "O", "O", "O", "O", "C", "C", "C", "C", "C", "C", "C", "C", "C", "C", "C", "C", "C", "C", "C", "C", "C", "C", "C", "C", "C", "C", "C", "C", "C", "C", "C", "C", "C", "C", "C", "C", "C", "C", "C", "C", "C", "C", "C", "C", "C", "C", "C", "C", "C", "C", "C", "C", "C", "C", "C", "C", "C", "C", "C", "C", "C", "C", "C", "C", "C", "C", "C", "C", "C", "C", "C", "C", "C", "C", "C", "C", "C", "C", "C", "C", "C", "C", "C", "C", "C", "C", "C", "C", "C", "C", "C", "C", "O", "O", "O", "O", "Re", "O", "O", "O", "Re", "O", "O", "O", "Re", "O", "O", "O", "Re", "O", "O", "O"], "cartesian_positions_angstrom": [[1.261, 0.723, -13.164], [2.508, -0.017, -11.937], [1.283, 2.188, -11.937], [5.024, 0.015, -11.936], [-1.262, 2.181, -11.895], [3.78, 2.179, -10.6], [2.512, -0.001, -10.556], [1.265, 2.174, -10.56], [0.004, 0.01, -10.556], [1.261, 0.729, -10.02], [3.773, 0.719, -10.02], [2.511, 2.915, -10.028], [0.011, 2.91, -10.021], [1.26, 0.727, -8.48], [3.775, 0.726, -8.484], [0.001, 2.908, -8.484], [2.518, 2.91, -8.494], [0.001, 1.452, -7.969], [-1.262, 3.635, -7.967], [2.517, 1.457, -7.97], [1.262, 3.634, -7.962], [-0.002, 1.455, -6.427], [-1.257, 3.634, -6.425], [2.519, 1.453, -6.428], [1.257, 3.636, -6.424], [3.776, 2.181, -5.911], [2.518, 4.362, -5.914], [2.517, 0.002, -5.906], [1.259, 2.18, -5.915], [-2.516, 4.361, -4.372], [-1.258, 2.181, -4.372], [-0.001, 4.362, -4.364], [1.259, 2.179, -4.373], [1.256, 0.728, -3.852], [-0.001, 2.905, -3.855], [3.779, 0.729, -3.857], [2.519, 2.908, -3.858], [1.259, 0.727, -2.313], [0.0, 2.907, -2.313], [3.777, 0.727, -2.313], [2.518, 2.907, -2.313], [2.518, 1.454, -1.799], [1.259, 3.634, -1.799], [0.0, 1.454, -1.799], [-1.259, 3.634, -1.799], [2.518, 1.454, -0.257], [1.259, 3.634, -0.257], [0.0, 1.454, -0.257], [-1.259, 3.634, -0.257], [-1.259, 2.18, 0.257], [-2.518, 4.361, 0.257], [1.259, 2.18, 0.257], [0.0, 4.361, 0.257], [-1.259, 2.18, 1.799], [-2.518, 4.361, 1.799], [1.259, 2.18, 1.799], [0.0, 4.361, 1.799], [0.0, 2.907, 2.313], [1.259, 0.727, 2.313], [2.518, 2.907, 2.313], [3.777, 0.727, 2.313], [-0.001, 2.91, 3.856], [1.259, 0.724, 3.856], [2.521, 2.911, 3.856], [3.779, 0.726, 3.855], [2.518, 1.455, 4.365], [-1.257, 3.635, 4.372], [1.259, 3.633, 4.37], [0.002, 1.456, 4.369], [2.521, 1.454, 5.906], [-1.256, 3.634, 5.912], [1.261, 3.636, 5.911], [0.001, 1.454, 5.91], [1.262, 2.181, 6.419], [0.002, 4.362, 6.423], [3.777, 2.181, 6.426], [2.52, 4.36, 6.426], [0.002, 4.358, 7.965], [1.26, 2.181, 7.956], [3.778, 2.182, 7.968], [2.519, 4.36, 7.969], [3.777, 0.727, 8.476], [2.515, 2.905, 8.486], [1.263, 0.73, 8.481], [0.005, 2.905, 8.486], [3.775, 0.724, 10.014], [2.51, 2.906, 10.022], [1.263, 0.733, 10.017], [0.006, 2.9, 10.021], [-0.005, 1.443, 10.55], [2.525, 1.454, 10.548], [1.253, 3.641, 10.553], [-1.261, 3.636, 10.603], [-1.258, 3.635, 11.899], [0.011, 1.438, 11.929], [2.524, 1.469, 11.929], [1.232, 3.625, 11.93], [3.773, 0.729, 13.157], [-0.975, 2.163, 14.26], [2.362, 4.101, 14.243], [2.37, 0.245, 14.23], [-1.265, 3.64, 15.378], [0.896, 0.747, 16.464], [0.175, 3.234, 16.483], [2.703, 2.61, 16.502], [1.248, 2.189, 17.594], [1.601, 3.628, 18.727], [2.319, 1.147, 18.707], [-0.204, 1.768, 18.687], [3.761, 0.738, 19.81], [-1.568, 2.212, 20.93], [2.649, 4.633, 20.944], [0.128, 4.135, 20.96]]}}], "notes_on_the_results": {"notes": ["the search could add or remove atoms at the chemical potentials given, as if from a reservoir, and the interface energy includes what that gained; had the two crystals been their only source, with pure elements left over, the same cells would give 4.01 J/m², or less if those elements reacted in turn"]}, "run_times": ["structure search with the learned potential PET-MAD, 2 runs (105 to 113 atoms): 958 to 973 s each on 16 vCPUs (AMD EPYC).", "r²SCAN relaxation in our DFT code, 2 runs (105 to 113 atoms): 119 to 199 s each on 16 vCPUs (Intel Xeon).", "r²SCAN single point in our DFT code (105 atoms): 173 s on 16 vCPUs (Intel Xeon).", "r²SCAN single point in our DFT code (113 atoms): 65 s on 16 vCPUs (Intel Xeon)."]}